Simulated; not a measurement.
{"material": "amorphous Ga₀.₈La₀.₂O₁.₅ on 4H-SiC", "family": "amorphous insulators on GaN and silicon carbide", "design": {"channel": "4H-SiC", "host": "Ga", "guest": "La", "share": 0.2, "nitrogen": 0}, "what": "one cell of amorphous Ga₀.₈La₀.₂O₁.₅", "formula": "Ga37La9O69", "method": "Quenched from the melt with the learned potential PET-MAD, which also gave the vibrations, and relaxed with its cell in r²SCAN (our DFT code). The gap with vibrations is from one snapshot, so its difference from the gap at rest is noisy. A gap is at Γ. It passes over one filled level for every 20 anions, and up to as many empty ones that are spread over fewer than ten atoms. The optical permittivity is from r²SCAN in VASP.", "check_against_measurements": {"summary": "Barriers for holes were compared with 18 photoemission values from three groups, mostly of simple oxides on GaN. A change of insulator within one group's values was 0.63 eV off, against 1.03 eV for predicting no change, but among the metal oxides alone it was hardly better than predicting no change. Barriers for electrons failed the same check (1.6 eV off, no better than no change), and oxynitrides, the interface's own dipole and the other properties are unchecked.", "properties": {"barrier for holes": {"bar": "missed, with an error in a change of 0.63 eV, where 0.5 was allowed and predicting no change gives 1.03", "least_change_taken_as_resolved": "0.65 eV"}}, "failed": {"barrier for electrons": "an error in a change of 1.63 eV, against a bar of 0.50 and 1.60 for predicting no change"}}, "known_limit": "Against 12 measured cases on GaN and SiC, ten of this method's conduction edges were within about 0.8 eV, as often high as low. MgO's was about 3 eV too low, and that of an oxide of Al and Ti 1.5 eV too high. So a change in the barrier for electrons between insulators was no better than predicting none.", "caveats": ["By our own rule, a cell is partly crystallised if its cations' strongest Bragg peak is over half a perfect crystal's. Glassy ones have 0.15 to 0.4 of it, and some lie between.", "The hybrid's gaps of these glasses can miss those of real films by about 2 eV either way. Silica's is 9.9 eV against a measured 8.9 (Afanas'ev and Stesmans, 2000), and MgO's barriers on GaN are 2.3 eV for holes and 0.1 for electrons, against a measured 1.2 and 2.8 (Supardan and colleagues, 2019)."], "quench_ps": 13.8, "partly_crystallised": false, "density_g_cm3": 4.934, "optical_permittivity_zz": 3.382, "gap_ev": {"r2scan": 3.062, "hse06": 4.192, "dielectric_dependent_pbe0": 5.386, "dielectric_dependent_pbe0_with_vibrations": 5.207}, "cations": {"Ga": {"anions_around": 4.108, "median_bond_angstrom": 1.854}, "La": {"anions_around": 6.778, "median_bond_angstrom": 2.516}}, "largest_force_left_ev_angstrom": 0.068, "structure_from_learned_potential": {"lattice_angstrom": [[11.871, 0.0, 0.0], [0.0, 11.871, 0.0], [0.0, 0.0, 11.871]], "sites_fractional": [["O", 0.6176, 0.6013, 0.6106], ["O", 0.2072, 0.1268, 0.3235], ["O", 0.1909, 0.8566, 0.808], ["O", 0.2293, 0.2604, 0.7749], ["Ga", 0.2354, 0.178, 0.6512], ["Ga", 0.7943, 0.8779, 0.5854], ["Ga", 0.7809, 0.7245, 0.9825], ["Ga", 0.6656, 0.5477, 0.2075], ["O", 0.9902, 0.6388, 0.4374], ["La", 0.837, 0.2826, 0.5036], ["O", 0.87, 0.4031, 0.0203], ["Ga", 0.2702, 0.8054, 0.931], ["La", 0.3348, 0.8321, 0.6379], ["O", 0.1105, 0.0735, 0.6819], ["Ga", 0.9609, 0.4652, 0.6753], ["Ga", 0.9594, 0.0721, 0.6312], ["Ga", 0.9455, 0.5113, 0.9391], ["O", 0.4275, 0.4363, 0.7337], ["O", 0.0198, 0.3748, 0.5639], ["Ga", 0.6661, 0.4657, 0.6581], ["O", 0.0668, 0.5615, 0.0266], ["Ga", 0.3503, 0.0409, 0.9335], ["O", 0.1386, 0.7922, 0.5873], ["Ga", 0.0157, 0.905, 0.1983], ["O", 0.7723, 0.0016, 0.2746], ["O", 0.9595, 0.9105, 0.3453], ["Ga", 0.6133, 0.2792, 0.2499], ["La", 0.1415, 0.9577, 0.444], ["O", 0.6709, 0.2346, 0.3855], ["O", 0.8152, 0.4297, 0.6384], ["O", 0.489, 0.3265, 0.1595], ["O", 0.3917, 0.8934, 0.9662], ["O", 0.4504, 0.471, 0.9527], ["Ga", 0.8606, 0.0233, 0.3954], ["O", 0.7471, 0.0113, 0.5132], ["O", 0.1589, 0.6547, 0.2502], ["O", 0.1904, 0.7482, 0.0529], ["O", 0.2076, 0.5403, 0.5465], ["O", 0.295, 0.0763, 0.5492], ["Ga", 0.437, 0.8323, 0.3656], ["Ga", 0.5513, 0.2525, 0.4907], ["Ga", 0.9089, 0.0052, 0.9778], ["O", 0.6941, 0.616, 0.3421], ["La", 0.5145, 0.7512, 0.0634], ["O", 0.5447, 0.2367, 0.9177], ["O", 0.9586, 0.1159, 0.4729], ["O", 0.952, 0.7744, 0.1463], ["O", 0.4464, 0.2238, 0.3856], ["Ga", 0.3568, 0.5515, 0.8131], ["O", 0.1956, 0.0442, 0.9526], ["Ga", 0.1563, 0.4032, 0.4975], ["Ga", 0.872, 0.3902, 0.1974], ["La", 0.1642, 0.1442, 0.1347], ["O", 0.93, 0.5431, 0.2162], ["O", 0.8804, 0.3936, 0.3589], ["O", 0.9808, 0.9695, 0.8453], ["O", 0.6024, 0.1422, 0.1642], ["O", 0.5262, 0.9205, 0.623], ["Ga", 0.7001, 0.8882, 0.8442], ["Ga", 0.2218, 0.5778, 0.0056], ["O", 0.2838, 0.4973, 0.1274], ["Ga", 0.308, 0.1783, 0.4252], ["O", 0.7313, 0.6614, 0.1144], ["Ga", 0.5167, 0.0427, 0.7211], ["O", 0.5665, 0.1374, 0.598], ["O", 0.4935, 0.7224, 0.4585], ["O", 0.2502, 0.2869, 0.5286], ["O", 0.341, 0.6629, 0.9316], ["Ga", 0.1281, 0.0061, 0.8239], ["O", 0.7859, 0.8321, 0.7298], ["O", 0.8864, 0.6493, 0.8998], ["O", 0.1652, 0.9117, 0.2362], ["Ga", 0.5099, 0.3747, 0.8497], ["Ga", 0.0975, 0.6494, 0.5468], ["O", 0.3663, 0.1306, 0.0582], ["O", 0.533, 0.9667, 0.3684], ["Ga", 0.6228, 0.0056, 0.2385], ["O", 0.0075, 0.6105, 0.6744], ["O", 0.7455, 0.7869, 0.4743], ["O", 0.3599, 0.6569, 0.697], ["O", 0.86, 0.1723, 0.6851], ["Ga", 0.1448, 0.3539, 0.8564], ["Ga", 0.9807, 0.5093, 0.3634], ["La", 0.9894, 0.7851, 0.7529], ["Ga", 0.4982, 0.2039, 0.061], ["Ga", 0.5901, 0.0033, 0.5076], ["Ga", 0.2415, 0.5205, 0.2815], ["O", 0.8609, 0.1538, 0.9597], ["O", 0.3636, 0.4984, 0.3622], ["O", 0.123, 0.4361, 0.3453], ["La", 0.7881, 0.783, 0.2734], ["Ga", 0.2393, 0.7824, 0.1996], ["O", 0.639, 0.0274, 0.8181], ["O", 0.9455, 0.9204, 0.5978], ["Ga", 0.6402, 0.6736, 0.4784], ["O", 0.0997, 0.2753, 0.9837], ["O", 0.2219, 0.4892, 0.8738], ["O", 0.6433, 0.7601, 0.9106], ["O", 0.3778, 0.0551, 0.7815], ["O", 0.8045, 0.8889, 0.9702], ["Ga", 0.0312, 0.6429, 0.1535], ["La", 0.4169, 0.5291, 0.5421], ["O", 0.3891, 0.79, 0.2238], ["O", 0.6201, 0.8655, 0.1772], ["O", 0.5824, 0.3873, 0.5496], ["Ga", 0.4355, 0.462, 0.106], ["O", 0.9979, 0.4179, 0.8212], ["O", 0.6545, 0.395, 0.7954], ["Ga", 0.9498, 0.2662, 0.0221], ["La", 0.7357, 0.2137, 0.8231], ["O", 0.7098, 0.3975, 0.1979], ["O", 0.5226, 0.5739, 0.161], ["O", 1.0, 0.0212, 0.1009], ["O", 0.3081, 0.8637, 0.442], ["O", 0.9583, 0.2618, 0.1755]]}, "structure_after_r2scan": {"lattice_angstrom": [[12.12, -0.147, -0.123], [-0.147, 11.642, 0.442], [-0.123, 0.442, 11.788]], "sites_fractional": [["O", 0.6242, 0.6113, 0.615], ["O", 0.2127, 0.1387, 0.3257], ["O", 0.1839, 0.8599, 0.8067], ["O", 0.1742, 0.2083, 0.7869], ["Ga", 0.2317, 0.1683, 0.6529], ["Ga", 0.7888, 0.8774, 0.5834], ["Ga", 0.7783, 0.7188, 0.9807], ["Ga", 0.6574, 0.5512, 0.2136], ["O", 0.0016, 0.6537, 0.4177], ["La", 0.8437, 0.2835, 0.4907], ["O", 0.876, 0.3957, 0.0275], ["Ga", 0.2537, 0.7944, 0.9345], ["La", 0.33, 0.8429, 0.6475], ["O", 0.1114, 0.0527, 0.6593], ["Ga", 0.9549, 0.4594, 0.6736], ["Ga", 0.9591, 0.0676, 0.6298], ["Ga", 0.9458, 0.5074, 0.9393], ["O", 0.4165, 0.4281, 0.7375], ["O", 0.0196, 0.3723, 0.5714], ["Ga", 0.6716, 0.4695, 0.6508], ["O", 0.075, 0.5764, 0.999], ["Ga", 0.3559, 0.0299, 0.9292], ["O", 0.1361, 0.795, 0.5893], ["Ga", 0.0214, 0.9131, 0.1986], ["O", 0.7783, 0.9949, 0.2727], ["O", 0.9674, 0.9197, 0.3439], ["Ga", 0.6198, 0.2782, 0.2437], ["La", 0.1401, 0.9634, 0.4495], ["O", 0.6677, 0.2445, 0.3887], ["O", 0.8116, 0.4115, 0.6404], ["O", 0.4927, 0.317, 0.1516], ["O", 0.3874, 0.8747, 0.9495], ["O", 0.4539, 0.4761, 0.9475], ["Ga", 0.8669, 0.0267, 0.3893], ["O", 0.7466, 0.0178, 0.5072], ["O", 0.1761, 0.6492, 0.2368], ["O", 0.1684, 0.7857, 0.0604], ["O", 0.2019, 0.5467, 0.5533], ["O", 0.3003, 0.0755, 0.5551], ["Ga", 0.4329, 0.8442, 0.3689], ["Ga", 0.5509, 0.2699, 0.4868], ["Ga", 0.9138, 0.0044, 0.9711], ["O", 0.6888, 0.6154, 0.3462], ["La", 0.515, 0.7611, 0.0684], ["O", 0.5501, 0.2346, 0.9144], ["O", 0.959, 0.1212, 0.4681], ["O", 0.9596, 0.7817, 0.1488], ["O", 0.4444, 0.234, 0.3879], ["Ga", 0.353, 0.541, 0.8221], ["O", 0.2069, 0.0327, 0.9545], ["Ga", 0.1535, 0.4074, 0.5069], ["Ga", 0.8669, 0.4026, 0.1954], ["La", 0.1941, 0.1261, 0.1325], ["O", 0.9589, 0.5462, 0.19], ["O", 0.8769, 0.4246, 0.356], ["O", 0.9851, 0.9799, 0.8396], ["O", 0.6147, 0.1417, 0.1651], ["O", 0.522, 0.9288, 0.6251], ["Ga", 0.7014, 0.8918, 0.8418], ["Ga", 0.2152, 0.5256, 0.0038], ["O", 0.2844, 0.4629, 0.1345], ["Ga", 0.3094, 0.1891, 0.431], ["O", 0.736, 0.6605, 0.1208], ["Ga", 0.5175, 0.0508, 0.719], ["O", 0.576, 0.1482, 0.5973], ["O", 0.4932, 0.7227, 0.4531], ["O", 0.2489, 0.2892, 0.5392], ["O", 0.3069, 0.6445, 0.9433], ["Ga", 0.1304, 0.0204, 0.8226], ["O", 0.7841, 0.8367, 0.7326], ["O", 0.8822, 0.6478, 0.9017], ["O", 0.1687, 0.9229, 0.2417], ["Ga", 0.5159, 0.3786, 0.8482], ["Ga", 0.0922, 0.6545, 0.5439], ["O", 0.3846, 0.1067, 0.058], ["O", 0.5365, 0.9744, 0.3694], ["Ga", 0.6311, 0.999, 0.2428], ["O", 0.9935, 0.6117, 0.6651], ["O", 0.7487, 0.789, 0.47], ["O", 0.3588, 0.6597, 0.7105], ["O", 0.8644, 0.1662, 0.6813], ["Ga", 0.1232, 0.3244, 0.865], ["Ga", 0.9955, 0.5248, 0.344], ["La", 0.9919, 0.7864, 0.7519], ["Ga", 0.5085, 0.195, 0.0583], ["Ga", 0.5928, 0.0163, 0.508], ["Ga", 0.247, 0.5114, 0.2824], ["O", 0.8578, 0.1527, 0.9596], ["O", 0.3599, 0.4921, 0.3761], ["O", 0.1239, 0.4352, 0.3509], ["La", 0.8029, 0.7779, 0.275], ["Ga", 0.2417, 0.7954, 0.2012], ["O", 0.6379, 0.0323, 0.8184], ["O", 0.9391, 0.9157, 0.5914], ["Ga", 0.6371, 0.6796, 0.4735], ["O", 0.0869, 0.2642, 0.0103], ["O", 0.2276, 0.4419, 0.8794], ["O", 0.6404, 0.761, 0.9153], ["O", 0.3817, 0.0688, 0.7777], ["O", 0.8093, 0.8862, 0.9663], ["Ga", 0.0542, 0.6644, 0.1249], ["La", 0.4126, 0.5397, 0.5502], ["O", 0.3885, 0.8124, 0.222], ["O", 0.6237, 0.8613, 0.182], ["O", 0.5732, 0.4032, 0.5489], ["Ga", 0.4366, 0.4566, 0.103], ["O", 0.9935, 0.4119, 0.8249], ["O", 0.656, 0.4038, 0.7955], ["Ga", 0.9388, 0.2441, 0.0557], ["La", 0.7442, 0.2209, 0.8124], ["O", 0.7068, 0.4065, 0.1929], ["O", 0.5149, 0.5723, 0.1625], ["O", 0.0055, 0.0342, 0.0938], ["O", 0.309, 0.8663, 0.4476], ["O", 0.9131, 0.2516, 0.2053]]}, "run_times": ["r²SCAN and HSE06 on the channel's crystal in our DFT code (8 atoms): 8 s on 16 vCPUs (Intel Xeon).", "melt, quench and vibrations of the glass with PET-MAD, 6 runs (115 atoms): 2,805 to 3,115 s each on 4 vCPUs (AMD EPYC).", "r²SCAN relaxation of the glass in our DFT code, 6 runs (115 atoms): 160 to 260 s each on 16 vCPUs (AMD EPYC, Intel Xeon).", "levels of the glass in our DFT code, once with HSE06 and twice with dielectric-dependent PBE0, 6 runs (115 atoms): 448 to 508 s each on 16 vCPUs (AMD EPYC).", "melt and quench of the insulator on the channel with PET-MAD, 10 runs (290 atoms): 1,436 to 1,788 s each on 16 vCPUs (AMD EPYC).", "r²SCAN relaxation of the stack in our DFT code, 10 runs (386 atoms): 267 to 905 s each on 16 vCPUs (AMD EPYC, Intel Xeon)."]}